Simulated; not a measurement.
{"film": "amorphous Ga₂O₃", "defect": "an oxygen vacancy", "method": "Plane-wave PAW DFT in VASP 6.6.1, with the potentials In_d, Ga_d_GW, Zn, O and H, at 450 eV, in a periodic amorphous cell of about 72 metal atoms, made self-consistent at the one k-point (¼, ¼, ¼). Each run begins with a rough one in PBEsol, which in a charged cell gives a BRMIX warning, as it starts from neutral atoms. Every run is a single point at a structure that r²SCAN relaxed in our DFT code, in a cell that a learned potential had quenched. A defect's structure is a minimum from a search about one site. It needn't be the lowest there, nor its charge the stable one. The cell has one defect for about 100 O, and a uniform background cancels any charge. Its O are matched to the perfect film's by the least movement, which also names any vacant site, and a distance from the defect is from the nearest of that site and its H. r²SCAN and LAK are meta-GGAs, and HSE06 is a screened hybrid. A shift is a core electron's binding energy, as XPS sees it, less its element's mean in the perfect cell. An initial-state shift has no hole, and is that of the depth of r²SCAN's 1s level, for the metals too. A shift with the hole comes from the cost in total energy of taking an electron from one atom's O 1s, In 3d, Ga 2p or Zn 2p shell and out of the cell, while the valence electrons relax, without spin, and the atoms and the other core electrons are held. That cost less the 1s level's depth is set against its mean over eight O, or two atoms of that metal, drawn at random from the perfect cell, and the difference is added to the initial-state shift. A defect's cell is aligned with the perfect one on the levels of the half of the atoms that lie furthest from the defect. The atoms described are any hydroxyl's O, the nearest metal to any H on metal and, where electrons are trapped, the nearby metal or pair of metals whose spheres gain most s electrons in r²SCAN. Beside an H, those must also match the metals that hold the electrons in our DFT code. If that leaves no O or no metal, the most changed one is added, which is that within 4 Å whose 1s level the defect moves most, up or down. In, Ga and Zn count as bonded to O within 2.65, 2.35 and 2.5 Å, and to H within 2.45, 2.2 and 2.25, and H to O within 1.3.", "film's_making": "The film is modelled by 8 cubic, periodic and stoichiometric cells of 180 atoms, with no surface and no hydrogen of their own. A learned potential cooled each from a melt, at 10 K/ps from 1,900 to 700 K, at no pressure. r²SCAN relaxed the cells to zero pressure, though a cube keeps a shear stress of about 1 GPa, and aged them: it put a vacancy (neutral, and +2) or a proton at each O, or a hydride beside each metal atom, relaxed, undid that and relaxed again, and kept any form that was over 0.04 eV lower with no O–O or metal–metal bond. A wider search can still find lower ones. A sputtered or ALD film isn't made so, and its structure may differ.", "known_errors": "An initial-state shift can have the wrong sign beside a defect: in our first 450 or so defects, r²SCAN's hole added 0.4 to 1.0 eV at a hydroxyl, and took 0.3 to 1.0 eV from a metal with trapped electrons, 0.2 ± 0.1 from a hydride's metal and 0.1 ± 0.2 from an O beside a vacancy. Beside a charged defect that was alone, with no free carriers, the shifts would be roughly 0.2 eV higher for each positive charge and lower for each negative one, which can be 100% of them, and that isn't added. The few drawn atoms leave the zero of the shifts with a hole unsure by about 0.04 eV, or 8% of a shift of 0.5 eV. In five defects' cells, a cutoff of 600 eV or four k-points moved r²SCAN's shifts by at most 0.01 eV, or 2% of their mean size. Between gases, such shifts were within about 5% of those of PySCF with all electrons, though each metal had only two or three gases. No larger cell was tried, and no second code has repeated a film.", "lab_check": "Against hydroxyls' measured O 1s shifts in eight crystalline hydroxides and oxyhydroxides, r²SCAN's were 14% (0.16 eV) off on average, mostly too small, which passes our bar of 25%. LAK's and HSE06's were 12% off. In amorphous InGaZnO₄, ZnGa₂O₄ and ZnAl₂O₄, seven separations of O 1s from a metal's line, less the same in that metal's own oxide, were 92% (0.23 eV) off in r²SCAN, which misses that bar, though the sources themselves scatter by 0.1 to 0.3 eV. The shifts of metal–metal bonds in GaSe and InSe had the right sign and were 33% too small, but are too few for a test. No shift at a vacancy or a hydride was checked.", "series": "XPS shifts: oxygen vacancies in amorphous Ga₂O₃", "cell": {"name": "cell 3, site 144", "atoms_with_no_defect": "Ga72 O108", "side_Å": 12.74, "film's_density_g/cm³": 5.26}, "charge": "0", "metals_about_the_vacant_site_in_the_perfect_film": "Ga3", "atoms_within_4_Å_of_the_defect_or_described_below,_by_their_numbers_in_this_cell,_xyz_in_Å": "the vacant site: 0.00 0.00 0.00; Ga 41: 1.11 -1.02 0.69; Ga 58: -0.79 0.18 1.68; O 127: 2.08 -1.29 -0.88; O 150: 2.31 0.02 1.74; O 159: -2.97 -0.43 -0.52; Ga 25: -2.40 0.64 -1.81; O 126: -0.90 0.89 -2.89; O 123: 2.25 1.09 -1.96; O 103: 0.77 -2.84 1.23; Ga 18: 0.91 0.48 -3.04; O 153: 0.06 -0.79 3.14; O 89: -1.47 -2.82 -0.64; O 87: 0.00 1.60 2.83; O 97: -2.64 0.46 2.02; O 155: 2.16 2.50 0.76; O 113: -0.80 3.16 0.93; O 88: 0.80 -1.36 -3.28; Ga 67: 2.35 2.67 -1.01; O 72: -2.92 2.18 -0.91; Ga 16: 1.54 0.45 3.45; Ga 56: 3.64 -0.17 -1.24; O 149: 0.74 3.40 -1.66; Ga 29: 1.80 -2.61 -2.23; Ga 10: -3.57 1.42 0.71; Ga 62: -3.22 -2.21 -0.26; Ga 20: -0.88 3.77 -0.79; Ga 44: -0.88 -3.78 0.83; Ga 60: 0.93 3.27 2.06", "about_this_form": ["The film doesn't go back once this defect is undone, so its changes include a lasting rearrangement."], "atoms": [{"line": "O 1s of atom 153", "is": "the most changed O within 4 Å", "neighbours_(and_how_many_O_each_metal_has)": "Ga at 1.77 Å (4 O), Ga at 1.94 Å (3 O), Ga at 1.95 Å (6 O)", "from_the_defect_Å": 3.23, "in_the_perfect_film": "Ga at 1.83 Å (4 O), Ga at 1.99 Å (5 O), Ga at 2.09 Å (5 O), Ga at 2.09 Å (5 O)", "moved_from_there_Å": 0.6, "initial-state_shift_in_r²SCAN_eV": -0.77, "of_which_the_change_from_the_perfect_film_eV": -0.75, "shift_with_the_hole_eV": {"r²SCAN": -0.86, "LAK": -0.88, "HSE06": -0.89}}, {"line": "Ga 2p of atom 58", "is": "a metal with a share of the trapped electrons", "neighbours": "O at 1.90, 1.94 and 1.99 Å; nearest metal Ga at 2.46 Å", "from_the_defect_Å": 1.87, "in_the_perfect_film": "O at 1.86, 1.86, 1.91, 2.05 and 2.09 Å; nearest metal Ga at 2.94 Å", "moved_from_there_Å": 0.61, "s_electrons_gained_in_r²SCAN": 0.17, "initial-state_shift_in_r²SCAN_eV": 0.01, "of_which_the_change_from_the_perfect_film_eV": -0.34, "shift_with_the_hole_eV": {"r²SCAN": -0.45, "LAK": -0.44, "HSE06": -0.49}}, {"line": "Ga 2p of atom 41", "is": "a metal with a share of the trapped electrons", "neighbours": "O at 1.87, 1.90 and 1.93 Å; nearest metal Ga at 2.46 Å", "from_the_defect_Å": 1.66, "in_the_perfect_film": "O at 1.88, 1.89, 1.93, 1.96 and 2.09 Å; nearest metal Ga at 2.94 Å", "moved_from_there_Å": 0.3, "s_electrons_gained_in_r²SCAN": 0.1, "initial-state_shift_in_r²SCAN_eV": -0.05, "of_which_the_change_from_the_perfect_film_eV": -0.03, "shift_with_the_hole_eV": {"r²SCAN": -0.49, "LAK": -0.52, "HSE06": -0.54}}], "other_atoms_within_4_Å": {"columns": "the atom (and its neighbours), its distance from the defect in Å, its initial-state shift in r²SCAN, and the change in that from the perfect film, in eV", "rows": ["O 127 (Ga3, was Ga4) 2.60 -0.07 -0.26", "O 150 (Ga3) 2.89 -0.69 -0.09", "O 159 (Ga3, was Ga2) 3.04 -0.18 0.34", "Ga 25 (4 O) 3.07 0.28 0.34", "O 126 (Ga3) 3.15 1.02 0.11", "O 123 (Ga3) 3.18 0.35 0.16", "O 103 (Ga3) 3.19 -0.21 0.01", "Ga 18 (4 O, was 5 O) 3.21 0.70 0.18", "O 89 (Ga3) 3.25 0.19 -0.02", "O 87 (Ga4) 3.25 0.07 -0.22", "O 97 (Ga3) 3.35 0.15 -0.10", "O 155 (Ga3) 3.39 -0.45 0.08", "O 113 (Ga3) 3.39 -0.02 -0.30", "O 88 (Ga3) 3.63 0.52 -0.09", "Ga 67 (4 O) 3.70 -0.01 0.09", "O 72 (Ga3, was Ga4) 3.76 0.54 -0.12", "Ga 16 (6 O, was 5 O) 3.80 -0.36 -0.16", "Ga 56 (5 O) 3.85 -0.04 -0.11", "O 149 (Ga3) 3.85 0.65 0.09", "Ga 29 (5 O) 3.87 -0.16 -0.26", "Ga 10 (5 O, was 4 O) 3.91 0.17 -0.07", "Ga 62 (4 O) 3.91 0.05 0.15", "Ga 20 (4 O, was 5 O) 3.95 0.19 -0.11", "Ga 44 (5 O) 3.97 -0.22 0.05", "Ga 60 (6 O, was 5 O) 3.97 -0.27 -0.15"]}, "initial-state_shifts_in_r²SCAN_of_the_cell's_107_O": {"mean_change_from_the_perfect_film_of_the_15_within_4_Å_eV": -0.08, "greatest_eV": {"here": 1.02, "at_the_same_sites_in_the_perfect_film": 0.91}, "number_over_+0.8_eV": {"here": 2, "at_the_same_sites_in_the_perfect_film": 1}}, "mean_seconds_for_one_hole_on_16_vCPUs,_with_the_last_two_starting_from_r²SCAN's_orbitals": {"the start in PBEsol": 300, "r²SCAN": 389, "LAK": 352, "HSE06": 3144}, "run_times": ["r²SCAN ground state, with core levels and field gradients, in VASP, 2 runs (179 to 180 atoms): 475 to 720 s each on 16 vCPUs (AMD EPYC, Intel Xeon).", "single points with a core hole in r²SCAN, then LAK, then HSE06, in VASP, 3 runs (179 atoms): 3,599 to 5,227 s each on 16 vCPUs (AMD EPYC, Intel Xeon).", "LAK ground state, with core levels and field gradients, in VASP (179 atoms): 454 s on 16 vCPUs (Intel Xeon).", "HSE06 ground state, with core levels and field gradients, in VASP (179 atoms): 4,235 s on 16 vCPUs (AMD EPYC)."]}